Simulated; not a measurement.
{"formula": "RbLiSb2Se4", "space_group": "Cmcm", "property": "Mössbauer parameters", "of": {"nucleus": "121Sb"}, "method": {"name": "r²SCAN+rVV10", "program": "dft", "known_error": "In our tests its isomer shifts missed 16 measured ones by 0.5 mm/s on average, and its quadrupole couplings missed 83 measured ones of various elements, three of them Sb's, by 10% in the median."}, "notes": ["The parameters are for atoms at rest. Velocities are for the γ ray of 37.13 keV. The coupling is eQVzz, for the ground level's tabulated quadrupole moment Q of −543 mb (Stone, IAEA, INDC(NDS)-0833, 2021).", "The isomer shift is against InSb, from the density at the nucleus by a straight line that is fitted to the measured shifts of 16 sites. In our tests that line put InSb itself at +0.47 mm/s, and not at zero. How well it ranks similar crystals hasn't been tested.", "Spin–orbit coupling is left out, which can move the gradients at and beside Sb. In our tests it moved some heavy elements' by next to nothing, and Bi's in Bi₂Se₃ by over half.", "The remaining notes are on the crystal's structure and ground state.", "The ground state's two gaps alone don't show whether spin–orbit coupling has inverted the bands.", "With spin–orbit coupling a gap in r²SCAN+rVV10 is usually too narrow, unless the bands are inverted, so it needn't be nearer the real one than the gap without."], "caution": "The crystal's structure or ground state is in some doubt; see the notes after the results.", "values": {"sites": {"Sb": {"isomer_shift_mm_per_s": -7.47, "quadrupole_coupling_mm_per_s": -0.68, "Vzz_1e21_V_per_m2": 1.54, "asymmetry": 0.78, "Vzz_axis": "towards a neighbouring Se"}}}, "structure": {"cell": {"a": 4.169, "b": 14.048, "c": 14.706}, "sites": [["Rb", "4c", 0, 0.1073, 0.25], ["Li", "4c", 0, 0.8348, 0.25], ["Sb", "8f", 0, 0.3664, 0.0628], ["Se", "4a", 0, 0, 0], ["Se", "4c", 0, 0.4236, 0.25], ["Se", "8f", 0, 0.264, 0.6065]], "relaxed_in": "r²SCAN+rVV10", "starting_structure": "a calculated one from the Alexandria database"}, "ground_state": {"method": "r²SCAN+rVV10", "program": "dft", "energy_above_hull_meV_per_atom": 38, "magnetic_order": "none"}, "notes_on_the_results": {"notes": ["By Löwdin's projections, Sb's valence shell holds 1.92 s and 2.40 p electrons, of which the p orbital along the axis of Vzz holds 0.79 electrons, and the two across it 0.81 each on average. These counts move charge from anions to cations, so they compare only between sites with like neighbours, and to about 0.03 electron. In our tests an imbalance of under 0.2 electron followed the gradient poorly. In a few test crystals an s electron was worth about −19 mm/s of shift, and a p electron +1.", "The remaining notes are on the crystal's structure and ground state.", "In r²SCAN+rVV10, a gap as narrow as this crystal's is often half the real one, or less."]}, "run_times": {"this_property": ["r²SCAN+rVV10 single point with electric field gradients (16 atoms, 96 k-points): 8 s on 16 vCPUs (AMD EPYC).", "r²SCAN+rVV10 single point (16 atoms, 96 k-points): 12 s on 16 vCPUs (AMD EPYC).", "Together these used 5.3 vCPU-minutes."]}}